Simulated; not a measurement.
{"formula": "BaMn2Ti2O7", "space_group": "Imm2", "property": "spontaneous polarisation and its reversal", "method": {"name": "r²SCAN+U (U = 1.7 eV on Mn and 1.4 eV on Ti), by the Berry phase along a path from a relaxed non-polar structure, at 0 K", "program": "The DFT code, with our own scripts for that structure, the path, the branch and the barrier", "known_error": "In our tests on 22 ferroelectric phases, the polarisation at 0 K was typically 28% from the one measured at finite temperature and usually too high, by half or more in all five with barriers under 5 meV per atom. At worst it was 6.6 times the measured one in SrBi₂Ta₂O₉ and 3.5 times in Sn₂P₂S₆, or 1.9 and 2.3 times other published values, which we took up only after seeing those misses. No measurement tests the barrier or the field."}, "notes": ["The polarisation is the change from the reference, a non-polar structure halfway to the reversed crystal, on the one branch that the Berry phase follows over 7 points of a path from there to the crystal, which are interpolated and not relaxed. It is the charge that this route carries, and one that moves other atoms, or turns whole molecules, can give another size or the opposite sign.", "The reference was relaxed with its symmetry held, and is given with its own axes, origin and order of sites.", "The shifts of the crystal's sites run from the reference to the crystal, and are measured from the mean of the O atoms.", "The reference is the top of the path. Another route could be easier.", "Of six far references that were found, DFT was given only the two that a learned potential, PET-OMat, chose after relaxing each itself. No value here is the potential's.", "References were sought only in the crystal's primitive cell. An antipolar order that needs a larger cell wasn't tried, and could lie far lower, even below the crystal.", "The remaining notes are on the crystal's structure and ground state.", "In our tests on oxides of divalent Mn or Ni, the gap in r²SCAN with a U was mostly too narrow, by up to 1.8 eV.", "r²SCAN+U can choose the wrong magnetic order, or give one to a crystal that really has none."], "caution": "Some of these results are doubtful; see the notes after them.", "values": {"spontaneous_polarisation_μC_per_cm2": 92.3, "switching_barrier_upper_bound_meV_per_atom": 33.4, "polar_well_depth_upper_bound_meV_per_atom": 33.4, "ideal_switching_field_upper_bound_MV_per_cm": 17.3, "its_components_along_the_axes_μC_per_cm2": {"c": 92.3}, "quanta_between_branches_μC_per_cm2": {"c": 51.7}, "shifts_along_the_polarisation_Å": {"Ba": 0.67, "Mn": 0.49, "Ti": 0.6, "O1": -0.07, "O2": 0.28, "O3": -0.04, "O4": -0.21}, "reference_band_gap_eV": 0.49, "reference_energy_above_the_crystal_meV_per_atom": 33.4, "reference_structure": {"space_group": "Immm", "cell": {"a": 3.926, "b": 4.142, "c": 17.842}, "sites": [["Ba", "2a", 0, 0, 0], ["Mn", "4j", 0.5, 0, 0.2333], ["Ti", "4i", 0, 0, 0.3911], ["O", "2c", 0.5, 0.5, 0], ["O", "4i", 0, 0, 0.2787], ["O", "4j", 0.5, 0, 0.1128], ["O", "4j", 0.5, 0, 0.3897]]}}, "structure": {"cell": {"a": 3.892, "b": 15.93, "c": 5.184}, "sites": [["Ba", "2a", 0, 0, 0], ["Mn", "4d", 0, 0.2626, 0.4666], ["Ti", "4d", 0, 0.3882, 0.9871], ["O", "2b", 0, 0.5, 0.8574], ["O", "4d", 0, 0.1176, 0.4253], ["O", "4d", 0, 0.2725, 0.8643], ["O", "4d", 0, 0.3883, 0.3318]], "relaxed_in": "r²SCAN+U (U = 1.7 eV on Mn and 1.4 eV on Ti)", "starting_structure": "a calculated one from the Alexandria database"}, "ground_state": {"method": "r²SCAN+U", "program": "dft", "energy_above_hull_meV_per_atom": 47, "magnetic_order": "antiferromagnetic"}, "notes_on_the_results": {"notes": ["The ideal field comes from the path's steepest slope of the energy against the polarisation, with the whole crystal turning over at once. That is 4.0 times the path's mean slope, against 1.5 in a simple double well. Much of it may therefore arise because the points between the ends aren't relaxed. Real crystals switch at far lower fields, by moving the walls between domains, if they don't break down first.", "The path has a gap at every point that was calculated.", "The search went on to far references, which take a large shear, or a shift of over 1.2 Å for some atom or 0.56 Å as a root mean square. Their paths' values are printed only for comparison, since a real crystal may well not switch by so long a route.", "A far one, in space group P-1, lies 146 meV per atom above the crystal. Its unrelaxed path's barrier is 191 meV per atom, and it carries 36.9 μC/cm².", "A far one, in space group Fmmm, lies 365 meV per atom above the crystal. It gives no polarisation, since it came out with no gap, or one under 0.15 eV, which in a magnet may be a failing of the calculation."]}, "run_times": {"this_property": ["r²SCAN+U relaxation, 7 runs (12 atoms, spin-polarised): from 11 s (128 k-points, 2 steps) to 29 s (243 k-points, 2 steps) on 16 vCPUs (AMD EPYC), summing to 2.3 min.", "r²SCAN+U single point, 2 runs (12 atoms, spin-polarised): 11 s (320 k-points) and 14 s (264 k-points) on 16 vCPUs (AMD EPYC).", "r²SCAN+U single point with band energies, 7 runs (12 atoms, spin-polarised): from 15 s (320 k-points, bands at 16 k-points) to 47 s (264 k-points, bands at 210 k-points) on 16 vCPUs (AMD EPYC), summing to 3.5 min.", "r²SCAN+U single point with Berry-phase polarisation, 16 runs (12 atoms, 7×7×7 k-mesh, spin-polarised): 20 to 42 s each on 16 vCPUs (AMD EPYC), summing to 8.0 min.", "The learned potential PET-OMat, screening of polarisation-switching paths (12 atoms, 6 paths): 36 s on 4 vCPUs (Intel Xeon).", "Together these used 3.8 vCPU-hours."]}}